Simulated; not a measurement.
{"formula": "Rb2KAlCl6", "space_group": "Fm-3m", "property": "spin–orbit splittings at the band edges", "method": {"name": "r²SCAN with spin–orbit coupling", "program": "dft", "known_error": "In our tests on 11 semiconductors with no atom heavier than tellurium, r²SCAN's split-off energies were typically 5% under the measured ones (in Carrier and Wei, arXiv:cond-mat/0403409), while its gaps are usually too narrow, and its spin splittings have had only one test against measurement (Sakano et al., arXiv:1205.3005)."}, "notes": ["The bands, and so the gap, were made self-consistent with spin–orbit coupling, with no atom moved.", "The crystal has an inversion, which with time reversal keeps every level twofold, so no band's spins are split.", "The remaining notes are on the crystal's structure and ground state.", "The gap of a halide in r²SCAN+rVV10 is typically 25 to 35% too narrow, by our tests."], "structure": {"cell": {"a": 10.422}, "sites": [["Rb", "8c", 0.25, 0.25, 0.25], ["K", "4a", 0, 0, 0], ["Al", "4b", 0.5, 0.5, 0.5], ["Cl", "24e", 0.2774, 0, 0]], "relaxed_in": "r²SCAN+rVV10", "starting_structure": "a calculated one from the Alexandria database"}, "values": {"r²SCAN_gap_without_the_coupling_eV": 5.59, "r²SCAN_gap_with_the_coupling_eV": 5.56, "valence_top_at": "Γ", "conduction_bottom_at": "Γ", "valence_split_off_energy_eV": 0.066, "valence_spin_splitting_meV": 0, "valence_spin_splitting_coefficient_α_eV_Å": 0, "conduction_spin_splitting_meV": 0, "conduction_spin_splitting_coefficient_α_eV_Å": 0}, "ground_state": {"method": "r²SCAN+rVV10", "program": "dft", "energy_above_hull_meV_per_atom": 24, "magnetic_order": "none"}, "notes_on_the_results": {"notes": ["Without the coupling, the valence edge at Γ is a threefold level. With it, the edge there is fourfold, counting spins, and a twofold level lies 66 meV lower, which is the split-off energy.", "Without the coupling, the conduction edge isn't a threefold level that lies clear of the other bands, so it gets no split-off energy."]}, "run_times": {"this_property": ["r²SCAN single point, 2 runs (10 atoms): 5 s (3×3×3 k-mesh) and 6 s (5×5×5 k-mesh) on 4 vCPUs (Intel Xeon).", "r²SCAN single point with band energies, 2 runs (10 atoms, 3×3×3 k-mesh): 4 s (bands at 2 k-points) and 8 s (bands at 20 k-points) on 4 vCPUs (Intel Xeon).", "r²SCAN+SOC single point with band energies (10 atoms, 3×3×3 k-mesh, with a search for the band edges over many further k-points): 5 s on 16 vCPUs (AMD EPYC).", "Together these used 2.9 vCPU-minutes."]}}